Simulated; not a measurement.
{"formula": "CaLa3N", "space_group": "Pm-3m", "property": "relaxed structure and formation energy", "method": {"name": "r²SCAN+rVV10", "program": "dft"}, "notes": ["A learned potential took the relaxation's first steps, and DFT finished it. No distortion of lower symmetry was looked for, except any that an order of spins or orbitals brings, so the crystal may be unstable against one.", "The hull is built from a list of measured and predicted phases of these elements, in the same method. Most of those were relaxed by a learned potential and then loosely by DFT, which in a few left the potential's cell as it was.", "The states at the Fermi level are averaged over about 0.1 eV.", "The formation energy is relative to fcc Ca, double hcp La and N₂ molecules.", "Our list of phases has no other structure of this formula, so none was compared."], "structure": {"cell": {"a": 5.271}, "sites": [["Ca", "1a", 0, 0, 0], ["La", "3c", 0, 0.5, 0.5], ["N", "1b", 0.5, 0.5, 0.5]], "relaxed_in": "r²SCAN+rVV10", "before_relaxation": {"source": "a calculated one from the Alexandria database", "space_group": "Pm-3m", "cell": {"a": 5.287}, "sites": [["Ca", "1a", 0, 0, 0], ["La", "3c", 0, 0.5, 0.5], ["N", "1b", 0.5, 0.5, 0.5]]}}, "values": {"formation_energy_eV_per_atom": -0.549, "energy_above_hull_meV_per_atom": 98, "cohesive_energy_eV_per_atom": 4.49, "band_gap_eV": 0.0, "states_at_fermi_level_per_eV_per_atom": 1.13, "unenhanced_sommerfeld_coefficient_mJ_per_K2_per_mol_of_atoms": 2.66, "density_g_per_cm3": 5.34, "volume_Å3_per_atom": 29.29, "magnetic_order": "none", "dimensions_of_bonding": 3, "is_polar": false, "nearest_neighbours_Å": {"La–N": 2.64, "Ca–La": 3.73}, "neighbours": {"Ca": "12 La at 3.73 Å [cuboctahedron]", "La": "2 N at 2.64 Å (180° apart), 4 Ca at 3.73 Å and 8 La at 3.73 Å", "N": "6 La at 2.64 Å [NLa₆ octahedron]"}, "lowest_mixture_of_other_formulas": [{"formula": "La4N3", "space_group": "R-3m", "share_of_atoms": 0.467, "formation_energy_eV_per_atom": -1.388, "structure_is_from": "OQMD"}, {"formula": "La", "share_of_atoms": 0.333}, {"formula": "Ca", "share_of_atoms": 0.2}], "energy_above_that_mixture_meV_per_atom": 98}, "notes_on_the_results": {"notes": ["No lower state came from starting with parallel spins. The first, coarse run had moments, which died in the relaxation."], "on_the_method": {"known_error": "On compounds with a large volume per atom in our tests, it missed measured formation enthalpies by 0.06 eV per atom and volumes by 1.7% on average. Its competing phases and elements may have used any of our builds. Put on one zero, their energies agreed within 0.13 meV per atom in nine of ten, but about one magnetic run in fifty ended in another state."}}, "run_times": {"relaxation_and_ground_state": ["The learned potential PET-MAD, first guess at the structure, which DFT may not use (5 atoms): 11 s on 4 vCPUs (Intel Xeon).", "r²SCAN+rVV10 single point, 5 runs (5 atoms): from 6 s (256 k-points, light settings) to 15 s (256 k-points, spin-polarised, light settings) on 4 vCPUs, summing to 53 s.", "r²SCAN+rVV10 relaxation, 2 runs (5 atoms, 256 k-points, spin-polarised, 4 steps): 20 to 29 s each on 4 vCPUs (Intel Xeon).", "r²SCAN+rVV10 single point with band energies (5 atoms, 500 k-points, bands at 78 k-points): 13 s on 4 vCPUs (AMD EPYC).", "Together these used 8.4 vCPU-minutes."]}}